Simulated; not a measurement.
{"series": "Reduction of M(VI) with 1 × fluoride, at a net charge of −2, to M(V), with no proton", "what_changes": "the element M", "about": "These values are gathered from the members' own records, and the series may have further members that aren't given here. A pair of members is compared in the methods that have both. The methods disagree on it if two put it in opposite orders, each by more than any stated margin, and it's otherwise too close to tell if one is within that margin. Signs are counted likewise. A percentage is null where the mean size is within the margin. Agreement between methods doesn't show that they're right.", "quantities": [{"quantity": "standard potential against the hydrogen electrode, in V, with 12 outer waters", "methods_and_checks": ["Single points in def2-TZVPD and SMD water, with any CCSD(T) in a local approximation (DLPNO) and near its basis limit, on B3LYP-D4's structures and vibrations of the lowest forms that a learned potential proposed, at 25 °C. Any CCSD(T) has ωB97M-V's outer waters. All methods share their arrangements, which scatter by about 6 kJ/mol a solute, so small differences between members may be chance. Against 76 potentials that were measured, or follow from measured constants, ωB97M-V's values with 12 outer waters were 0.20 V off on average (34% of their mean size), with a mean error of +0.12. The other methods' average misses were: PBE0-D3(BJ) 0.19, r²SCAN-D4 0.31, CCSD(T) 0.08 (on 12). Between like-charged cases that differ only in the ion or the ligand, the 104 changes were off by 35% of their measured mean size, and 96% of the 83 of 0.2 V or more had the right sign. Within one oxidation state, the 46 changes were off by 14% of their measured mean size, and 100% of the 35 of 0.2 V or more had the right sign. The check of ωB97M-V, whose marks were 0.3 V, 50% and 85%, was passed."], "members": [{"member": "Mo", "note": "[MoO₃F(OH)(H₂O)]²⁻ + e⁻ ⇌ [MoO₂F(OH)₃]³⁻.", "ωB97M-V": -0.77, "PBE0-D3(BJ)": -0.87, "r²SCAN-D4": -1.1}, {"member": "W", "note": "[WO₃F(OH)]²⁻ + H₂O + e⁻ ⇌ [WO₂F(OH)₃]³⁻.", "ωB97M-V": -1.54, "PBE0-D3(BJ)": -1.63, "r²SCAN-D4": -1.79}], "agreement": {"margin": 0.05, "all methods": {"on_each_member's_sign": {"agree": 2, "disagree": 0}, "on_each_pair's_order": {"agree": 1, "disagree": 0}}, "PBE0-D3(BJ) against ωB97M-V": {"on_each_member's_sign": {"agree": 2, "disagree": 0}, "on_each_pair's_order": {"agree": 1, "disagree": 0}, "mean_difference": -0.095, "mean_absolute_difference_as_percent_of_the_mean_size": 8.2, "mean_absolute_difference_in_changes_between_members_as_percent_of_their_mean_size": 1.3}, "r²SCAN-D4 against ωB97M-V": {"on_each_member's_sign": {"agree": 2, "disagree": 0}, "on_each_pair's_order": {"agree": 1, "disagree": 0}, "mean_difference": -0.29, "mean_absolute_difference_as_percent_of_the_mean_size": 25.1, "mean_absolute_difference_in_changes_between_members_as_percent_of_their_mean_size": 10.4}}}, {"quantity": "standard potential against the hydrogen electrode, in V, with no outer waters", "methods_and_checks": ["Single points in def2-TZVPD and SMD water, with any CCSD(T) in a local approximation (DLPNO) and near its basis limit, on B3LYP-D4's structures and vibrations of the lowest forms that a learned potential proposed, at 25 °C. Each species' form was chosen by ωB97M-V, allowing for outer waters, and so needn't be its lowest without them, or in another method. Against 76 potentials that were measured, or follow from measured constants, ωB97M-V's values with no outer waters were 0.47 V off on average (83% of their mean size), with a mean error of +0.43. The other methods' average misses were: PBE0-D3(BJ) 0.36, r²SCAN-D4 0.27, LC-ωPBE-D3(BJ) 0.44, CCSD(T) 0.29 (on 12). Between like-charged cases that differ only in the ion or the ligand, the 104 changes were off by 29% of their measured mean size, and 99% of the 83 of 0.2 V or more had the right sign. Within one oxidation state, the 46 changes were off by 18% of their measured mean size, and 100% of the 35 of 0.2 V or more had the right sign. The check of ωB97M-V, whose marks were 0.3 V, 50% and 85%, was missed."], "members": [{"member": "Mo", "note": "[MoO₃F(OH)]²⁻ + H₂O + e⁻ ⇌ [MoO₂F(OH)₃]³⁻.", "ωB97M-V": -1.63, "PBE0-D3(BJ)": -2.03, "r²SCAN-D4": -2.22, "LC-ωPBE-D3(BJ)": -1.78}, {"member": "W", "note": "[WO₃F(OH)]²⁻ + H₂O + e⁻ ⇌ [WO₂F(OH)₃]³⁻.", "ωB97M-V": -2.19, "PBE0-D3(BJ)": -2.56, "r²SCAN-D4": -2.68, "LC-ωPBE-D3(BJ)": -2.34}], "agreement": {"margin": 0.05, "all methods": {"on_each_member's_sign": {"agree": 2, "disagree": 0}, "on_each_pair's_order": {"agree": 1, "disagree": 0}}, "PBE0-D3(BJ) against ωB97M-V": {"on_each_member's_sign": {"agree": 2, "disagree": 0}, "on_each_pair's_order": {"agree": 1, "disagree": 0}, "mean_difference": -0.385, "mean_absolute_difference_as_percent_of_the_mean_size": 20.2, "mean_absolute_difference_in_changes_between_members_as_percent_of_their_mean_size": 5.4}, "r²SCAN-D4 against ωB97M-V": {"on_each_member's_sign": {"agree": 2, "disagree": 0}, "on_each_pair's_order": {"agree": 1, "disagree": 0}, "mean_difference": -0.54, "mean_absolute_difference_as_percent_of_the_mean_size": 28.3, "mean_absolute_difference_in_changes_between_members_as_percent_of_their_mean_size": 17.9}, "LC-ωPBE-D3(BJ) against ωB97M-V": {"on_each_member's_sign": {"agree": 2, "disagree": 0}, "on_each_pair's_order": {"agree": 1, "disagree": 0}, "mean_difference": -0.15, "mean_absolute_difference_as_percent_of_the_mean_size": 7.9, "mean_absolute_difference_in_changes_between_members_as_percent_of_their_mean_size": 0.0}}}]}